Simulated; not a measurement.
{"formula": "LaAu", "space_group": "Pnma", "property": "Mössbauer parameters", "of": {"nucleus": "197Au"}, "method": {"name": "r²SCAN", "program": "dft", "known_error": "Those of linear gold(I) were 11 to 38% too small, and those of square-planar gold(III) up to 1.9 mm/s off, most of all where the measured one is near zero."}, "notes": ["Spin–orbit coupling is left out, which can move the gradients at and beside Au. In our tests it moved some heavy elements' by next to nothing, and Bi's in Bi₂Se₃ by over half.", "The line was fitted to shifts from −1.47 to +2.45 mm/s, so one outside that range may be further off."], "structure": {"cell": {"a": 7.648, "b": 4.872, "c": 5.929}, "sites": [["La", "4c", 0.1872, 0.25, 0.1456], ["Au", "4c", 0.0407, 0.25, 0.6506]], "relaxed_in": "r²SCAN", "starting_structure": "a calculated one from the Materials Project"}, "values": {"sites": {"Au": {"isomer_shift_mm_per_s": null, "quadrupole_splitting_mm_per_s": 1.73, "Vzz_1e21_V_per_m2": 15.0, "asymmetry": 0.74, "Vzz_axis": "at 89° to its shortest bond (to Au)"}}}, "ground_state": {"method": "r²SCAN", "program": "dft", "energy_above_hull_meV_per_atom": 0, "magnetic_order": "none"}, "notes_on_the_results": {"notes": ["The parameters are for atoms at rest. Velocities are for the γ ray of 77.3 keV. The splitting has the sign of eQVzz, for the ground level's tabulated quadrupole moment Q of +547 mb (Stone, IAEA, INDC(NDS)-0833, 2021).", "At Au the isomer shift comes out as +6.96 mm/s.", "By Löwdin's projections in the DFT code, Au's d orbitals hold 9.57 electrons, and dxy + dx²−y² − (dxz + dyz)/2 − dz² is −0.02, with z along the axis of Vzz. These counts move charge from anions to cations, so they compare only between sites with like neighbours, and to about 0.03 electron. A positive imbalance makes Vzz more positive, but uneven p orbitals, which aren't counted, often outweigh it.", "The isomer shift is against a source in Pt, from the density at the nucleus by a straight line that is fitted to the measured shifts of 12 sites. It misses those by nearly a fifth of their range, so the shift isn't given as a value."]}, "run_times": {"this_property": ["r²SCAN single point with electric field gradients (8 atoms, 1,872 k-points): 2.2 min on 4 vCPUs (Intel Xeon).", "r²SCAN single point with electric field gradients on a coarser k-mesh as a check (8 atoms, 864 k-points): 81 s on 4 vCPUs (Intel Xeon).", "r²SCAN single point (8 atoms, 400 k-points): 31 s on 4 vCPUs (AMD EPYC).", "Together these used 16 vCPU-minutes."]}}